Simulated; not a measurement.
{"formula": "NaRhO2", "space_group": "R-3m", "property": "dielectric response", "method": {"name": "r²SCAN perturbation theory, at 0 K", "program": "dft", "known_error": "In our tests against measurements, in r²SCAN, electronic permittivities over 5, in transition metals' compounds, were typically 16% too high (12 crystals), and static ones under 20 in those compounds were 13% off (10, mostly measured at room temperature)."}, "notes": ["The indices and the reflectance, at normal incidence, hold well below the gap and above the vibrations, and the polarisability is by Clausius and Mossotti's relation. A single permittivity is a mean over directions, and the single index and the reflectance follow from the mean electronic permittivity. The principal indices are listed lowest first, and the birefringence is their spread.", "Tensors have x along a and y in the plane of a and b, and a Born tensor is that of the atom at its site's listed position, with a row for each direction of the field.", "The listed frequencies are harmonic, at Γ and transverse, with each degenerate set given once. Stability away from Γ wasn't calculated.", "The remaining notes are on the crystal's structure and ground state.", "In our tests on compounds of Rh, Ir, Pd, Pt or Au with oxygen or a halogen, the gap in r²SCAN was typically 30 to 50% narrower than HSE06's, which may itself be too wide."], "caution": "Some of these results are doubtful; see the notes after them.", "structure": {"cell": {"a": 3.116, "c": 15.318}, "sites": [["Na", "3a", 0, 0, 0], ["Rh", "3b", 0, 0, 0.5], ["O", "6c", 0, 0, 0.2337]], "relaxed_in": "r²SCAN", "starting_structure": "a measured one from the Crystallography Open Database"}, "values": {"static_permittivity": 9.37, "electronic_permittivity": 5.84, "ionic_permittivity": 3.53, "refractive_index": 2.42, "principal_refractive_indices": [1.854, 2.654, 2.654], "birefringence": 0.799, "reflectance_below_the_gap": 0.172, "electronic_polarisability_Å3_per_formula_unit": 6.33, "static_permittivity_tensor": [[11.0, 0, 0], [0, 11.0, 0], [0, 0, 6.05]], "electronic_permittivity_tensor": [[7.04, 0, 0], [0, 7.04, 0], [0, 0, 3.44]], "born_charges_e": [{"site": "Na", "mean": 1.18, "tensor": [[0.99, 0, 0], [0, 0.99, 0], [0, 0, 1.55]]}, {"site": "Rh", "mean": 2.59, "tensor": [[3.47, 0, 0], [0, 3.47, 0], [0, 0, 0.82]]}, {"site": "O", "mean": -1.88, "tensor": [[-2.23, 0, 0], [0, -2.23, 0], [0, 0, -1.19]]}], "infrared_active_frequencies_cm-1": [183, 266, 499, 510], "permittivity_that_each_adds": [0.41, 0.6, 0.27, 2.25], "other_optical_frequencies_cm-1": [485, 513], "highest_polar_longitudinal_frequency_cm-1": 621}, "ground_state": {"method": "r²SCAN", "program": "dft", "energy_above_hull_meV_per_atom": 0, "magnetic_order": "none"}, "notes_on_the_results": {"notes": ["The k-mesh may be coarse for the vibrations. It wasn't refined further, since a small error in their forces would change the static permittivity by under 4%.", "Of the 3.53 that the ions add to the mean permittivity, 2.25 comes from the vibration at 510 cm⁻¹ (kinetic energy 79% O and 20% Rh), 0.60 from that at 266 cm⁻¹ (85% Na and 12% Rh) and 0.41 from that at 183 cm⁻¹ (85% Na and 15% Rh). The polar vibrations' mean frequency, weighted by what each adds and taken over inverse squares, is 340 cm⁻¹.", "The lowest optical vibration's kinetic energy is 85% Na and 15% Rh, and the highest one's 100% O.", "The structure's symmetry forbids piezoelectricity."]}, "run_times": {"this_property": ["r²SCAN DFPT Γ-point phonons, permittivity and Born charges with their ground state (4 atoms, 432 k-points, further k-points of its own for the field's response): 22 s on 4 vCPUs (AMD EPYC)."]}}